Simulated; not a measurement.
{"formula": "La3Mg9Ag2", "space_group": "Immm", "property": "plasma frequency and Fermi velocity", "method": {"name": "r²SCAN", "program": "The DFT code and BoltzTraP2 26.3.1", "known_error": "In our tests on 28 metals, its plasma frequencies missed the measured ones by 13% in the median and were mostly too high, most of all in the magnets Fe and FeSn, at 1.7 and 2.6 times the measured."}, "notes": ["BoltzTraP2 interpolated the bands from 1781 irreducible k-points. The sums over the Fermi surface are at 300 K, without spin–orbit coupling. The plasma frequency is Drude's, unscreened. All electrons are taken to have one mean free path λ, which isn't calculated. Correlations that make electrons heavier are left out."], "structure": {"cell": {"a": 5.036, "b": 11.406, "c": 12.488}, "sites": [["La", "2a", 0, 0, 0], ["La", "4i", 0, 0, 0.2877], ["Mg", "2d", 0.5, 0, 0.5], ["Mg", "8l", 0, 0.2788, 0.1311], ["Mg", "8l", 0, 0.3618, 0.3651], ["Ag", "4h", 0, 0.1627, 0.5]], "relaxed_in": "r²SCAN", "starting_structure": "a calculated one from the Alexandria database"}, "values": {"plasma_frequency_eV": 2.7, "rms_fermi_velocity_1e5_m_per_s": 3.11, "resistivity_times_mean_free_path_1e-16_ohm_m2": 22.9, "lowest_plasma_frequency_eV": 2.48, "highest_plasma_frequency_eV": 2.85, "resistivity_times_mean_free_path_along_best_axis_1e-16_ohm_m2": 20.2, "resistivity_times_mean_free_path_along_worst_axis_1e-16_ohm_m2": 28.2}, "ground_state": {"method": "r²SCAN", "program": "dft", "energy_above_hull_meV_per_atom": 89, "magnetic_order": "none"}, "notes_on_the_results": {"notes": ["The plasma frequency is 2.85 eV along a, 2.76 along b and 2.48 along c, with a root mean square of 2.70. On their own k-mesh, these sums have 0.74 states per eV and atom at the Fermi level.", "The resistivity times λ is 20.2 × 10⁻¹⁶ Ω m² along a, 21.7 along b and 28.2 along c, with a harmonic mean of 22.9."]}, "run_times": {"this_property": ["r²SCAN single point with band energies, 10 runs (14 atoms, 144 k-points): from 16 s (bands at 114 k-points) to 95 s (bands at 890 k-points) on 16 vCPUs (Intel Xeon), summing to 8.1 min.", "BoltzTraP2, band interpolation and Boltzmann transport, 5 runs (14 atoms): from 3 s (9 bands, 44 irreducible k-points) to 16 s (10 bands, 1,781 irreducible k-points) on 4 vCPUs (AMD EPYC), summing to 32 s.", "Together these used 2.2 vCPU-hours."]}}